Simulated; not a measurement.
{"material": "amorphous Be₂La₂O₅ on Si₃Ge", "family": "amorphous insulators on silicon, germanium and other cubic channels", "design": {"channel": "Si3Ge", "host": "La", "guest": "Be", "share": 0.5, "nitrogen": 0}, "what": "one periodic stack of amorphous Be₂La₂O₅ and Si₃Ge(001), with two interfaces", "formula": "Be28La28Ge24O86Si64", "method": "A stack is periodic, with two abrupt interfaces on Si₃Ge(001), and has no native oxide, interlayer, hydrogen or fixed charge. The insulator has just enough extra anions to take the electrons of the faces' cut bonds. The channel is an unstrained, ordered cell of eight atoms, and not a random alloy. The insulator was melted and quenched between the faces by the learned potential PET-MAD, with every mass set to 25 u, under restraints that keep the channel whole, its back bonds free of anions, the anions apart and the film unpolarised. Then r²SCAN relaxed it for up to about eight steps at one k-point, with the channel's inner planes held, and lined up the two sides by the potentials at their atoms. The insulator's edges are medians over 6 cells of the glass alone, which PET-MAD quenched and r²SCAN relaxed. They are from PBE0 with 1/ε∞ of exact exchange, in one snapshot of PET-MAD's zero-point and 300 K vibrations. The channel's edges are HSE06's at r²SCAN's lattice, with the valence edge raised as spin–orbit coupling raises r²SCAN's. The code is our DFT code, but for the channel's lattice and spin–orbit shift and the glass's ε∞, which are VASP's.", "check_against_measurements": {"summary": "This method failed its check, against internal photoemission from one group on 12 channels and photoemission from seven groups on silicon. Between channels, a change in the insulator's conduction edge over the channel's valence edge was 0.68 eV off (root mean square), where 0.5 was allowed and predicting no change gives 0.70. A change of insulator was 0.69 eV off for electrons, against 0.64, and 0.87 for holes, against 0.92. Without silica, both were about twice as far off as predicting no change. Against internal photoemission, the conduction edges of insulators other than silica lay 0.5 eV too low on silicon, on average, and 0.5 eV too high on germanium. Barriers for holes were 0.7 eV too high on average, and Al₂O₃'s and HfO₂'s on silicon 0.9 to 2.3 eV too high. Nine of the alloy channels weren't compared, SiGe among them. The channel's gap, which the barrier for electrons subtracts, is unchecked, as are the density, the permittivity and the bonds.", "properties": {}}, "caveats": ["The potential feels no long-range field, and it sets where the ions near the interface end up, and so the interface's dipole. Melting eight pairs again in r²SCAN moved their mean barriers by up to 0.7 eV, and the standard errors leave that out.", "A stack has a gap if r²SCAN gives it over 0.3 eV at its one k-point. The others are averaged in, and the mean is unsound if they are the majority.", "By our own rule, a cell is partly crystallised if its cations' strongest Bragg peak is over half a perfect crystal's. Glassy ones have 0.15 to 0.4 of it, and some lie between.", "The hybrid's gaps of these glasses can miss those of real films by about 2 eV either way. Silica's is 9.9 eV against a measured 8.9 (Afanas'ev and Stesmans, 2000)."], "against_photoemission": "This very pair wasn't compared. In the check's AlLaO₃ on Si, the insulator's conduction edge over the channel's valence edge is within 0.1 eV of one group's measured value, and the barrier for holes is 0.36 eV above what follows from that group's gap of the insulator. In the check's LaLuO₃ on Si, the insulator's conduction edge over the channel's valence edge is 0.12 eV below one group's measured value, and the barrier for holes is 0.21 eV above what follows from that group's gap of the insulator. In the check's LaScO₃ on Si, the insulator's conduction edge over the channel's valence edge is 0.18 eV below one group's measured value, and the barrier for holes is within 0.1 eV of what follows from that group's gap of the insulator. This design may miss by another amount.", "this_stack": {"electron_barrier_ev": 2.436, "hole_barrier_ev": 2.545, "r2scan_gap_at_one_k_point_ev": 1.19}, "mean_of_all_stacks": {"electron_barrier_ev": 2.441, "hole_barrier_ev": 2.543, "percent_with_a_gap": 100.0}, "partly_crystallised": false, "strongest_bragg_peak_of_the_cations": 0.148, "mean_atom_of_the_channel_faces": {"bonds_to_insulator_anions": 2.062, "bonds_to_insulator_cations": 0.0, "bonds_along_the_face": 0.0, "share_with_under_four_bonds": 0.0}, "largest_force_left_ev_angstrom": 0.648, "quench_ps": 15.0, "structure_from_learned_potential": {"lattice_angstrom": [[10.99, 0.0, 0.0], [0.0, 10.99, 0.0], [0.0, 0.0, 30.836]], "sites_fractional": [["Si", 0.9735, 0.9915, 0.4419], ["Si", 0.2982, 0.2983, 0.4501], ["Si", 0.0266, 0.5387, 0.4507], ["Si", 0.237, 0.7411, 0.442], ["Si", 0.5273, 0.0195, 0.4466], ["Si", 0.7436, 0.2133, 0.4452], ["Si", 0.5112, 0.4967, 0.444], ["Si", 0.769, 0.7844, 0.4493], ["Ge", 0.1297, 0.3821, 0.4077], ["Si", 0.3834, 0.137, 0.4063], ["Ge", 0.1211, 0.8788, 0.4011], ["Si", 0.3855, 0.6305, 0.4024], ["Ge", 0.6348, 0.3664, 0.4029], ["Si", 0.8736, 0.1221, 0.3955], ["Ge", 0.6261, 0.8768, 0.401], ["Si", 0.879, 0.636, 0.4056], ["Si", 0.0055, 0.2548, 0.3582], ["Ge", 0.2549, 0.0082, 0.359], ["Si", 0.9985, 0.7517, 0.3564], ["Ge", 0.2545, 0.5039, 0.3577], ["Si", 0.503, 0.2505, 0.3569], ["Ge", 0.7484, 0.9988, 0.3531], ["Si", 0.5017, 0.7517, 0.3563], ["Ge", 0.7567, 0.5039, 0.3589], ["Si", 0.1236, 0.1264, 0.3119], ["Si", 0.3764, 0.3736, 0.3119], ["Si", 0.1236, 0.6264, 0.3119], ["Si", 0.3764, 0.8736, 0.3119], ["Si", 0.6236, 0.1264, 0.3119], ["Si", 0.8764, 0.3736, 0.3119], ["Si", 0.6236, 0.6264, 0.3119], ["Si", 0.8764, 0.8736, 0.3119], ["Si", 0.9986, 0.0014, 0.2683], ["Si", 0.2514, 0.2486, 0.2683], ["Si", 0.9986, 0.5014, 0.2683], ["Si", 0.2514, 0.7486, 0.2683], ["Si", 0.4986, 0.0014, 0.2683], ["Si", 0.7514, 0.2486, 0.2683], ["Si", 0.4986, 0.5014, 0.2683], ["Si", 0.7514, 0.7486, 0.2683], ["Ge", 0.1236, 0.3736, 0.2237], ["Si", 0.3764, 0.1264, 0.2237], ["Ge", 0.1236, 0.8736, 0.2237], ["Si", 0.3764, 0.6264, 0.2237], ["Ge", 0.6236, 0.3736, 0.2237], ["Si", 0.8764, 0.1264, 0.2237], ["Ge", 0.6236, 0.8736, 0.2237], ["Si", 0.8764, 0.6264, 0.2237], ["Si", 0.9986, 0.2486, 0.1782], ["Ge", 0.2514, 0.0014, 0.1782], ["Si", 0.9986, 0.7486, 0.1782], ["Ge", 0.2514, 0.5014, 0.1782], ["Si", 0.4986, 0.2486, 0.1782], ["Ge", 0.7514, 0.0014, 0.1782], ["Si", 0.4986, 0.7486, 0.1782], ["Ge", 0.7514, 0.5014, 0.1782], ["Si", 0.1236, 0.1264, 0.1337], ["Si", 0.3764, 0.3736, 0.1337], ["Si", 0.1236, 0.6264, 0.1337], ["Si", 0.3764, 0.8736, 0.1337], ["Si", 0.6236, 0.1264, 0.1337], ["Si", 0.8764, 0.3736, 0.1337], ["Si", 0.6236, 0.6264, 0.1337], ["Si", 0.8764, 0.8736, 0.1337], ["Si", 0.9997, 0.001, 0.0886], ["Si", 0.2517, 0.2527, 0.0885], ["Si", 0.0042, 0.4984, 0.089], ["Si", 0.2545, 0.7494, 0.0902], ["Si", 0.502, 0.9967, 0.09], ["Si", 0.7621, 0.2426, 0.0892], ["Si", 0.5013, 0.4965, 0.0898], ["Si", 0.7538, 0.7491, 0.0894], ["Ge", 0.108, 0.3568, 0.0412], ["Si", 0.3879, 0.1284, 0.0466], ["Ge", 0.1306, 0.877, 0.0452], ["Si", 0.3812, 0.6271, 0.0461], ["Ge", 0.6319, 0.3656, 0.047], ["Si", 0.8939, 0.1306, 0.0393], ["Ge", 0.6216, 0.8656, 0.0435], ["Si", 0.887, 0.6341, 0.0451], ["Si", 0.0263, 0.1742, 0.9762], ["Ge", 0.2574, 0.0119, 1.0], ["Si", 0.021, 0.7473, 0.9987], ["Ge", 0.2362, 0.5142, 0.0029], ["Si", 0.5248, 0.2309, 0.0003], ["Ge", 0.7399, 0.0076, 0.9996], ["Si", 0.5266, 0.7143, 0.9984], ["Ge", 0.7489, 0.509, 0.004], ["O", 0.2968, 0.5088, 0.9492], ["Be", 0.2585, 0.7236, 0.6013], ["O", 0.3892, 0.461, 0.6936], ["O", 0.136, 0.6407, 0.4587], ["La", 0.2722, 0.7356, 0.9241], ["O", 0.9622, 0.9195, 0.6553], ["La", 0.2494, 0.5158, 0.8302], ["Be", 0.0418, 0.7871, 0.6465], ["Be", 0.7156, 0.2618, 0.6209], ["O", 0.1865, 0.8105, 0.6319], ["O", 0.0635, 0.9459, 0.7788], ["O", 0.1265, 0.6609, 0.8773], ["O", 0.2742, 0.2692, 0.5012], ["O", 0.2077, 0.6878, 0.555], ["Be", 0.3475, 0.738, 0.7688], ["O", 0.8413, 0.916, 0.5773], ["Be", 0.2362, 0.9397, 0.6192], ["O", 0.1186, 0.6391, 0.9808], ["O", 0.6231, 0.1278, 0.979], ["Be", 0.3979, 0.1667, 0.6105], ["La", 0.8823, 0.104, 0.8202], ["O", 0.3684, 0.9713, 0.6361], ["O", 0.7861, 0.9632, 0.7782], ["O", 0.1528, 0.0484, 0.6074], ["La", 0.183, 0.8724, 0.7204], ["La", 0.5182, 0.4891, 0.9157], ["La", 0.996, 0.5228, 0.9198], ["La", 0.5229, 0.9675, 0.9154], ["Be", 0.5616, 0.2077, 0.5638], ["O", 0.3926, 0.6294, 0.8749], ["O", 0.3959, 0.3765, 0.8654], ["La", 0.5585, 0.5643, 0.7352], ["Be", 0.0948, 0.3735, 0.6595], ["O", 0.6267, 0.6186, 0.5657], ["La", 0.7309, 0.4212, 0.541], ["Be", 0.5146, 0.719, 0.5746], ["O", 0.7663, 0.9505, 0.9457], ["O", 0.6968, 0.8279, 0.8704], ["O", 0.3592, 0.7252, 0.7148], ["O", 0.2833, 0.8181, 0.4837], ["La", 0.7853, 0.5803, 0.64], ["O", 0.0153, 0.2198, 0.5459], ["O", 0.9499, 0.7257, 0.6121], ["Be", 0.3867, 0.9637, 0.8156], ["O", 0.3238, 0.9065, 0.5551], ["O", 0.8939, 0.4849, 0.5802], ["Be", 0.9248, 0.9369, 0.9318], ["O", 0.708, 0.0741, 0.872], ["O", 0.825, 0.2517, 0.4877], ["O", 0.8584, 0.627, 0.8719], ["La", 0.934, 0.0992, 0.6124], ["La", 0.4589, 0.4641, 0.6199], ["Be", 0.3887, 0.3695, 0.5246], ["Be", 0.4044, 0.8445, 0.5113], ["O", 0.4588, 0.7136, 0.5244], ["O", 0.4597, 0.6758, 0.794], ["La", 0.2812, 0.2565, 0.9127], ["O", 0.5444, 0.8599, 0.5876], ["O", 0.4652, 0.307, 0.9613], ["Be", 0.5978, 0.6575, 0.5153], ["O", 0.9661, 0.4593, 0.7783], ["La", 0.7885, 0.24, 0.9258], ["O", 0.9769, 0.512, 0.4987], ["Be", 0.1826, 0.184, 0.6178], ["O", 0.6244, 0.6085, 0.8534], ["O", 0.8747, 0.8905, 0.4637], ["O", 0.2097, 0.6819, 0.7783], ["O", 0.622, 0.6051, 0.9847], ["O", 0.9135, 0.931, 0.8784], ["O", 0.0905, 0.8876, 0.5301], ["La", 0.3905, 0.2822, 0.7274], ["O", 0.6465, 0.767, 0.7349], ["O", 0.6592, 0.3534, 0.8817], ["O", 0.1734, 0.1464, 0.9793], ["O", 0.4296, 0.1341, 0.8886], ["O", 0.5289, 0.3741, 0.7711], ["O", 0.4901, 0.9495, 0.4911], ["Be", 0.9493, 0.1947, 0.5036], ["O", 0.1136, 0.1761, 0.8575], ["O", 0.3918, 0.6708, 0.6017], ["O", 0.5982, 0.5444, 0.4827], ["O", 0.002, 0.3002, 0.951], ["Be", 0.7717, 0.942, 0.8857], ["O", 0.0064, 0.2222, 0.7648], ["O", 0.4348, 0.1942, 0.6578], ["La", 0.0016, 0.7735, 0.8301], ["O", 0.0748, 0.2573, 0.6338], ["La", 0.8446, 0.3016, 0.7231], ["O", 0.3103, 0.9472, 0.9511], ["Be", 0.8616, 0.844, 0.6238], ["O", 0.0467, 0.7239, 0.6942], ["Be", 0.0455, 0.2939, 0.8676], ["Be", 0.3988, 0.0095, 0.7468], ["Be", 0.3427, 0.6235, 0.5485], ["Be", 0.2139, 0.8196, 0.5326], ["O", 0.7554, 0.2582, 0.7917], ["Be", 0.4051, 0.0591, 0.6775], ["La", 0.6134, 0.8649, 0.7979], ["O", 0.3329, 0.4821, 0.5476], ["La", 0.1023, 0.4222, 0.5665], ["La", 0.1942, 0.0812, 0.5307], ["O", 0.5138, 0.3252, 0.5448], ["O", 0.7519, 0.799, 0.6526], ["La", 0.6699, 0.9716, 0.5438], ["O", 0.2883, 0.0724, 0.7175], ["O", 0.9647, 0.0705, 0.9466], ["O", 0.4781, 0.7586, 0.9518], ["O", 0.0172, 0.0903, 0.4783], ["Be", 0.4924, 0.6501, 0.8411], ["O", 0.5816, 0.6, 0.6614], ["O", 0.4981, 0.9948, 0.7112], ["La", 0.1983, 0.5666, 0.7072], ["O", 0.7941, 0.4533, 0.9527], ["La", 0.1768, 0.1316, 0.7897], ["O", 0.4142, 0.0915, 0.7923], ["O", 0.6682, 0.3924, 0.6174], ["O", 0.6409, 0.1118, 0.4644], ["O", 0.4053, 0.402, 0.4639], ["O", 0.8886, 0.6879, 0.7747], ["O", 0.906, 0.31, 0.8672], ["La", 0.9567, 0.7408, 0.5399], ["Be", 0.8966, 0.5622, 0.7531], ["O", 0.7018, 0.1894, 0.5749], ["O", 0.0513, 0.3926, 0.7054], ["La", 0.7852, 0.4491, 0.8278], ["La", 0.8512, 0.8387, 0.7211], ["O", 0.7946, 0.5155, 0.7201], ["O", 0.4828, 0.0947, 0.5757], ["O", 0.1255, 0.4046, 0.8781], ["O", 0.8007, 0.2104, 0.6554], ["La", 0.5455, 0.2324, 0.8339], ["Be", 0.4313, 0.9559, 0.588], ["La", 0.5322, 0.8134, 0.669], ["O", 0.3468, 0.8905, 0.775], ["Be", 0.7308, 0.692, 0.8705], ["O", 0.1617, 0.4793, 0.6358], ["O", 0.446, 0.899, 0.8523], ["O", 0.7123, 0.7558, 0.4975], ["Be", 0.0663, 0.3624, 0.7574], ["O", 0.2121, 0.3618, 0.7697], ["O", 0.9795, 0.8147, 0.9549], ["O", 0.2864, 0.2343, 0.5913]]}, "structure_after_r2scan": {"lattice_angstrom": [[10.99, 0.0, 0.0], [0.0, 10.99, 0.0], [0.0, 0.0, 30.836]], "sites_fractional": [["Si", 0.9599, 0.9872, 0.4392], ["Si", 0.2878, 0.2878, 0.4507], ["Si", 0.0196, 0.5333, 0.4499], ["Si", 0.2313, 0.7333, 0.4409], ["Si", 0.5088, 0.0221, 0.4463], ["Si", 0.7284, 0.209, 0.4449], ["Si", 0.4938, 0.4918, 0.4447], ["Si", 0.7642, 0.7753, 0.4468], ["Ge", 0.1202, 0.3741, 0.4089], ["Si", 0.3766, 0.1383, 0.4036], ["Ge", 0.1185, 0.8791, 0.4017], ["Si", 0.3802, 0.6277, 0.4012], ["Ge", 0.6268, 0.3684, 0.404], ["Si", 0.862, 0.1219, 0.3945], ["Ge", 0.6137, 0.8737, 0.4031], ["Si", 0.876, 0.6316, 0.4041], ["Si", 0.0004, 0.251, 0.3578], ["Ge", 0.2521, 0.0058, 0.3578], ["Si", 0.9972, 0.7504, 0.3561], ["Ge", 0.2484, 0.4981, 0.3581], ["Si", 0.5016, 0.2505, 0.3561], ["Ge", 0.7404, 0.9921, 0.3533], ["Si", 0.4979, 0.7487, 0.3556], ["Ge", 0.7534, 0.5008, 0.3582], ["Si", 0.1236, 0.1264, 0.3119], ["Si", 0.3764, 0.3736, 0.3119], ["Si", 0.1236, 0.6264, 0.3119], ["Si", 0.3764, 0.8736, 0.3119], ["Si", 0.6236, 0.1264, 0.3119], ["Si", 0.8764, 0.3736, 0.3119], ["Si", 0.6236, 0.6264, 0.3119], ["Si", 0.8764, 0.8736, 0.3119], ["Si", 0.9986, 0.0014, 0.2683], ["Si", 0.2514, 0.2486, 0.2683], ["Si", 0.9986, 0.5014, 0.2683], ["Si", 0.2514, 0.7486, 0.2683], ["Si", 0.4986, 0.0014, 0.2683], ["Si", 0.7514, 0.2486, 0.2683], ["Si", 0.4986, 0.5014, 0.2683], ["Si", 0.7514, 0.7486, 0.2683], ["Ge", 0.1236, 0.3736, 0.2237], ["Si", 0.3764, 0.1264, 0.2237], ["Ge", 0.1236, 0.8736, 0.2237], ["Si", 0.3764, 0.6264, 0.2237], ["Ge", 0.6236, 0.3736, 0.2237], ["Si", 0.8764, 0.1264, 0.2237], ["Ge", 0.6236, 0.8736, 0.2237], ["Si", 0.8764, 0.6264, 0.2237], ["Si", 0.9986, 0.2486, 0.1782], ["Ge", 0.2514, 0.0014, 0.1782], ["Si", 0.9986, 0.7486, 0.1782], ["Ge", 0.2514, 0.5014, 0.1782], ["Si", 0.4986, 0.2486, 0.1782], ["Ge", 0.7514, 0.0014, 0.1782], ["Si", 0.4986, 0.7486, 0.1782], ["Ge", 0.7514, 0.5014, 0.1782], ["Si", 0.1236, 0.1264, 0.1337], ["Si", 0.3764, 0.3736, 0.1337], ["Si", 0.1236, 0.6264, 0.1337], ["Si", 0.3764, 0.8736, 0.1337], ["Si", 0.6236, 0.1264, 0.1337], ["Si", 0.8764, 0.3736, 0.1337], ["Si", 0.6236, 0.6264, 0.1337], ["Si", 0.8764, 0.8736, 0.1337], ["Si", 0.9976, 0.0005, 0.0886], ["Si", 0.2459, 0.2559, 0.0889], ["Si", 0.0041, 0.4974, 0.09], ["Si", 0.2518, 0.7499, 0.0899], ["Si", 0.5007, 0.9964, 0.0905], ["Si", 0.7604, 0.2441, 0.0892], ["Si", 0.4986, 0.4977, 0.0907], ["Si", 0.7508, 0.7496, 0.0897], ["Ge", 0.0979, 0.3542, 0.0404], ["Si", 0.3796, 0.1277, 0.0493], ["Ge", 0.1222, 0.8726, 0.0444], ["Si", 0.374, 0.6216, 0.0464], ["Ge", 0.6244, 0.3639, 0.0484], ["Si", 0.8889, 0.1294, 0.0391], ["Ge", 0.613, 0.8601, 0.0435], ["Si", 0.8828, 0.6286, 0.0472], ["Si", 0.0185, 0.1385, 0.9754], ["Ge", 0.251, 0.0106, 0.0034], ["Si", 0.0164, 0.7324, 0.9997], ["Ge", 0.228, 0.5076, 0.0037], ["Si", 0.516, 0.2264, 0.0028], ["Ge", 0.7335, 0.003, 0.0024], ["Si", 0.5154, 0.7086, 0.9985], ["Ge", 0.7399, 0.5087, 0.0066], ["O", 0.285, 0.477, 0.9511], ["Be", 0.2439, 0.7351, 0.5935], ["O", 0.3592, 0.4513, 0.6975], ["O", 0.1315, 0.6318, 0.4557], ["La", 0.2611, 0.7577, 0.9166], ["O", 0.9403, 0.908, 0.6559], ["La", 0.2166, 0.5031, 0.8336], ["Be", 0.0188, 0.7734, 0.6468], ["Be", 0.6862, 0.2487, 0.6241], ["O", 0.1638, 0.7988, 0.6313], ["O", 0.039, 0.9349, 0.7781], ["O", 0.1048, 0.6634, 0.8763], ["O", 0.2644, 0.2389, 0.5002], ["O", 0.1688, 0.6641, 0.5549], ["Be", 0.3161, 0.7255, 0.7699], ["O", 0.8114, 0.9032, 0.5796], ["Be", 0.2065, 0.9277, 0.6142], ["O", 0.1208, 0.6334, 0.9812], ["O", 0.6127, 0.1198, 0.9827], ["Be", 0.3683, 0.1319, 0.6136], ["La", 0.8564, 0.1046, 0.8252], ["O", 0.331, 0.9782, 0.6375], ["O", 0.7592, 0.9527, 0.7828], ["O", 0.1187, 0.0339, 0.6029], ["La", 0.1618, 0.8633, 0.7193], ["La", 0.4896, 0.4899, 0.9184], ["La", 0.9765, 0.5394, 0.922], ["La", 0.5076, 0.9676, 0.9188], ["Be", 0.5353, 0.1835, 0.5691], ["O", 0.3676, 0.6184, 0.8752], ["O", 0.3688, 0.3685, 0.8656], ["La", 0.5307, 0.555, 0.7371], ["Be", 0.0696, 0.3568, 0.6603], ["O", 0.6121, 0.6099, 0.5672], ["La", 0.6816, 0.4014, 0.5425], ["Be", 0.4935, 0.7051, 0.5735], ["O", 0.7618, 0.9491, 0.9483], ["O", 0.6709, 0.8305, 0.8743], ["O", 0.3301, 0.7179, 0.7155], ["O", 0.2748, 0.7946, 0.4868], ["La", 0.7474, 0.573, 0.6388], ["O", 0.9908, 0.2039, 0.5463], ["O", 0.9234, 0.7125, 0.6133], ["Be", 0.3494, 0.9471, 0.821], ["O", 0.2893, 0.8731, 0.5646], ["O", 0.8499, 0.4727, 0.5786], ["Be", 0.9137, 0.9088, 0.9349], ["O", 0.6894, 0.0726, 0.8769], ["O", 0.8042, 0.2479, 0.4889], ["O", 0.8329, 0.6287, 0.8733], ["La", 0.9021, 0.0866, 0.613], ["La", 0.424, 0.4447, 0.625], ["Be", 0.3273, 0.3031, 0.5459], ["Be", 0.3939, 0.8394, 0.5088], ["O", 0.4898, 0.7508, 0.5231], ["O", 0.4284, 0.6621, 0.7943], ["La", 0.2637, 0.2537, 0.9169], ["O", 0.513, 0.8402, 0.5979], ["O", 0.4642, 0.2987, 0.9616], ["Be", 0.5964, 0.6573, 0.5154], ["O", 0.9391, 0.4518, 0.7775], ["La", 0.7551, 0.2438, 0.9286], ["O", 0.972, 0.5138, 0.499], ["Be", 0.1529, 0.1697, 0.6112], ["O", 0.6013, 0.6121, 0.8515], ["O", 0.8645, 0.8843, 0.4598], ["O", 0.1802, 0.6701, 0.7792], ["O", 0.6146, 0.6024, 0.9841], ["O", 0.8965, 0.9227, 0.8818], ["O", 0.0694, 0.8642, 0.5243], ["La", 0.3642, 0.2723, 0.731], ["O", 0.6215, 0.7632, 0.7388], ["O", 0.6334, 0.3586, 0.8845], ["O", 0.1669, 0.1454, 0.9836], ["O", 0.4156, 0.1309, 0.8922], ["O", 0.5067, 0.3646, 0.7717], ["O", 0.4499, 0.9646, 0.4906], ["Be", 0.9256, 0.1853, 0.5035], ["O", 0.0802, 0.1677, 0.8606], ["O", 0.3635, 0.644, 0.5916], ["O", 0.573, 0.5385, 0.4858], ["O", 0.9848, 0.2421, 0.9401], ["Be", 0.7555, 0.9394, 0.8906], ["O", 0.9745, 0.2124, 0.7672], ["O", 0.4006, 0.1895, 0.6592], ["La", 0.9768, 0.7711, 0.8293], ["O", 0.0531, 0.244, 0.632], ["La", 0.8089, 0.2922, 0.7256], ["O", 0.3073, 0.9513, 0.9545], ["Be", 0.8374, 0.8318, 0.6257], ["O", 0.0238, 0.7137, 0.6949], ["Be", 0.0128, 0.2769, 0.8848], ["Be", 0.3702, 0.0021, 0.7517], ["Be", 0.278, 0.5725, 0.5587], ["Be", 0.1884, 0.7911, 0.5295], ["O", 0.7268, 0.253, 0.7955], ["Be", 0.3697, 0.0578, 0.6817], ["La", 0.5847, 0.8594, 0.8007], ["O", 0.2757, 0.4376, 0.5549], ["La", 0.0512, 0.4096, 0.5685], ["La", 0.1651, 0.0564, 0.5267], ["O", 0.4741, 0.301, 0.555], ["O", 0.7284, 0.7912, 0.656], ["La", 0.6347, 0.9391, 0.5464], ["O", 0.2593, 0.0658, 0.7215], ["O", 0.9938, 0.0029, 0.9598], ["O", 0.4602, 0.7478, 0.9521], ["O", 0.9956, 0.0829, 0.4777], ["Be", 0.4655, 0.6374, 0.8408], ["O", 0.5448, 0.5955, 0.6629], ["O", 0.4673, 0.9952, 0.7146], ["La", 0.1635, 0.5504, 0.7107], ["O", 0.7976, 0.4457, 0.9579], ["La", 0.1468, 0.1256, 0.794], ["O", 0.3863, 0.0762, 0.7983], ["O", 0.6341, 0.3784, 0.6227], ["O", 0.6254, 0.1086, 0.4639], ["O", 0.3839, 0.3988, 0.4593], ["O", 0.8605, 0.6779, 0.7753], ["O", 0.8755, 0.3051, 0.8705], ["La", 0.9291, 0.7225, 0.54], ["Be", 0.8665, 0.5533, 0.7529], ["O", 0.6751, 0.1756, 0.5787], ["O", 0.0192, 0.3735, 0.7055], ["La", 0.7665, 0.4474, 0.8307], ["La", 0.8294, 0.833, 0.7235], ["O", 0.7625, 0.5067, 0.721], ["O", 0.4621, 0.0667, 0.5791], ["O", 0.0959, 0.3983, 0.8857], ["O", 0.7723, 0.1973, 0.6586], ["La", 0.5205, 0.2308, 0.8363], ["Be", 0.4057, 0.9364, 0.5933], ["La", 0.5098, 0.8115, 0.6747], ["O", 0.3235, 0.8777, 0.7778], ["Be", 0.7051, 0.6931, 0.8715], ["O", 0.1368, 0.4636, 0.6381], ["O", 0.3826, 0.8854, 0.8629], ["O", 0.7208, 0.737, 0.4965], ["Be", 0.0349, 0.3494, 0.7578], ["O", 0.1806, 0.3532, 0.7707], ["O", 0.9536, 0.7732, 0.9544], ["O", 0.2669, 0.2059, 0.5855]]}, "definitions": "The barrier for holes is the channel's valence edge less the insulator's, and that for electrons is the insulator's conduction edge less the channel's. By our own rule, the glass's valence edge passes over one filled level for every 20 anions, which in oxides usually puts it 0.2 to 0.7 eV under the highest, and with nitrogen can put it further. Its conduction edge passes over up to as many empty levels that are spread over fewer than ten atoms.", "run_times": ["r²SCAN and HSE06 on the channel's crystal in our DFT code (8 atoms): 120 s on 16 vCPUs (Intel Xeon).", "melt, quench and vibrations of the glass with PET-MAD, 6 runs (108 atoms): 2,300 to 4,019 s each on 4 vCPUs (AMD EPYC).", "r²SCAN relaxation of the glass in our DFT code, 6 runs (108 atoms): 173 to 615 s each on 16 vCPUs (AMD EPYC, Intel Xeon).", "levels of the glass in our DFT code, once with HSE06 and twice with dielectric-dependent PBE0, 6 runs (108 atoms): 226 to 389 s each on 16 vCPUs (AMD EPYC, Intel Xeon).", "melt and quench of the insulator on the channel with PET-MAD, 10 runs (230 atoms): 471 to 2,095 s each on 16 vCPUs (AMD EPYC, Intel Xeon).", "r²SCAN relaxation of the stack in our DFT code, 10 runs (230 atoms): 203 to 580 s each on 16 vCPUs (Intel Xeon)."]}